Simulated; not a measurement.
{"formula": "Sr2IrPtIn4", "space_group": "Amm2", "property": "plasma frequency and Fermi velocity", "method": {"name": "r²SCAN", "program": "The DFT code and BoltzTraP2 26.3.1", "known_error": "In our tests on 28 metals, its plasma frequencies missed the measured ones by 13% in the median and were mostly too high, most of all in the magnets Fe and FeSn, at 1.7 and 2.6 times the measured."}, "notes": ["BoltzTraP2 interpolated the bands from 3258 irreducible k-points. The sums over the Fermi surface are at 300 K, without spin–orbit coupling. The plasma frequency is Drude's, unscreened. All electrons are taken to have one mean free path λ, which isn't calculated. Correlations that make electrons heavier are left out."], "values": {"plasma_frequency_eV": 3.9, "rms_fermi_velocity_1e5_m_per_s": 5.85, "resistivity_times_mean_free_path_1e-16_ohm_m2": 19.6, "lowest_plasma_frequency_eV": 3.01, "highest_plasma_frequency_eV": 4.3, "resistivity_times_mean_free_path_along_best_axis_1e-16_ohm_m2": 16.6, "resistivity_times_mean_free_path_along_worst_axis_1e-16_ohm_m2": 30.9}, "structure": {"cell": {"a": 7.989, "b": 4.446, "c": 11.006}, "sites": [["Sr", "2a", 0, 0, 0], ["Sr", "2b", 0.5, 0, 0.1201], ["Ir", "2a", 0, 0, 0.2788], ["Pt", "2b", 0.5, 0, 0.8401], ["In", "4c", 0.193, 0, 0.7157], ["In", "4c", 0.3011, 0, 0.4042]], "relaxed_in": "r²SCAN", "starting_structure": "a calculated one from the Open Quantum Materials Database"}, "ground_state": {"method": "r²SCAN", "program": "dft", "energy_above_hull_meV_per_atom": 0, "magnetic_order": "none"}, "notes_on_the_results": {"notes": ["The plasma frequency is 4.30 eV along b, 4.25 along a and 3.01 along c, with a root mean square of 3.90. On their own k-mesh, these sums have 0.42 states per eV and atom at the Fermi level.", "The resistivity times λ is 16.6 × 10⁻¹⁶ Ω m² along a, 16.6 along b and 30.9 along c, with a harmonic mean of 19.6."]}, "run_times": {"this_property": ["r²SCAN single point with band energies (8 atoms, 240 k-points, bands at 88 k-points): 55 s on 4 vCPUs (AMD EPYC).", "r²SCAN single point with band energies, 9 runs (8 atoms, 240 k-points): from 19 s (bands at 460 k-points) to 75 s (bands at 1,629 k-points) on 16 vCPUs (AMD EPYC), summing to 6.0 min.", "BoltzTraP2, band interpolation and Boltzmann transport, 4 runs (8 atoms, 5 bands): from 3 s (88 irreducible k-points) to 9 s (1,212 irreducible k-points) on 4 vCPUs (AMD EPYC), summing to 21 s.", "BoltzTraP2, band interpolation and Boltzmann transport (8 atoms, 5 bands, 3,258 irreducible k-points): 37 s on 32 vCPUs (AMD EPYC).", "Together these used 2.0 vCPU-hours."]}}